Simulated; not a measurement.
{"formula": "Pd2Se3", "space_group": "R-3c", "property": "band gap", "method": {"name": "HSE06, without phonons or spin–orbit coupling", "program": "dft", "known_error": "In our tests HSE06 closed several narrow gaps, of up to 0.3 eV, and an optical one of 0.75 eV. A zero can also be false where the real crystal has a lower symmetry."}, "notes": ["The calculation keeps the crystal's symmetry, so it could miss a gap that needs orbitals or charges to order, or atoms to pair."], "values": {"band_gap_eV": 0.0}, "structure": {"cell": {"a": 6.479, "c": 16.862}, "sites": [["Pd", "12c", 0, 0, 0.153], ["Se", "18e", 0.3055, 0, 0.25]], "relaxed_in": "r²SCAN", "starting_structure": "a calculated one from the Alexandria database"}, "ground_state": {"method": "r²SCAN", "program": "dft", "energy_above_hull_meV_per_atom": 56, "band_gap_eV": 0.0, "magnetic_order": "none"}, "notes_on_the_results": {"notes": ["The remaining notes are on the crystal's structure and ground state.", "Another structure of this formula, one from OQMD in space group Pmmn, lies 46 meV per atom below the crystal."]}, "run_times": {"this_property": ["HSE06 single point with band energies (10 atoms, 108 k-points, bands at 9 k-points): 57 s on 16 vCPUs (AMD EPYC).", "HSE06 single point (10 atoms, 108 k-points): 29 s on 16 vCPUs (AMD EPYC).", "Together these used 23 vCPU-minutes."]}}